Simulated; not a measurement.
{"formula": "CuMg2TeO6", "space_group": "P1", "property": "magnetic ground state among collinear orders", "method": {"name": "r²SCAN", "program": "dft", "known_error": "On insulators without a U in our tests, it told rightly whether a magnet has a net moment or is an antiferromagnet in 124 of 135, missed measured ordered moments by 0.4 μB on average, and gave an order to 9 of 22 that really have none. Its competing phases and elements may have used any of our builds. Put on one zero, their energies agreed within 0.13 meV per atom in nine of ten, but about one magnetic run in fifty ended in another state."}, "notes": ["The moments are spins alone, and a site's is that within a sphere whose radius is about 0.4 of its atom's shortest bond.", "A label such as O1 counts that element's sites, in the structure's order.", "The values with spin–orbit coupling rest on a further run, with no atom moved and the spins started along c. All the others leave it out."], "caution": "Some of these results are doubtful; see the notes after them.", "values": {"magnetic_order": "antiferromagnetic", "kind_of_order_is_decided_in_this_method": true, "net_moment_μB_per_formula_unit": 0.0, "site_moments_μB": {"Cu": [0.69, -0.69], "O1": [0.05, -0.05], "O2": [0.07, -0.07], "O5": [0.05, -0.05], "O6": [0.08, -0.08]}, "with_spin_orbit": {"sizes_of_spin_moments_μB": {"Cu": 0.69}}, "without_it_on_the_same_k_points": {"sizes_of_spin_moments_μB": {"Cu": 0.69}}, "list_of_orders": [{"order": "the ground state's order (spins opposed in none of the Cu–Cu pairs at 5.01 Å, all at 5.21 Å and all at 5.34 Å)", "energy_meV_per_magnetic_atom": -0.9}, {"order": "parallel spins", "energy_meV_per_magnetic_atom": 0}, {"order": "spins opposed in none of the Cu–Cu pairs at 5.01 Å, none at 5.21 Å and all at 5.34 Å", "energy_meV_per_magnetic_atom": 0.3}, {"order": "spins opposed in all of the Cu–Cu pairs at 5.01 Å, none at 5.21 Å and all at 5.34 Å", "energy_meV_per_magnetic_atom": 0.4}]}, "structure": {"cell": {"a": 5.014, "b": 5.212, "c": 5.339, "alpha": 63.74, "beta": 89.63, "gamma": 62.1}, "sites": [["Cu", "1a", 0, 0, 0], ["Mg", "1a", 0.2101, 0.5729, 0.6203], ["Mg", "1a", 0.7401, 0.5412, 0.1491], ["Te", "1a", 0.5146, 0.9749, 0.5315], ["O", "1a", 0.1403, 0.0778, 0.3088], ["O", "1a", 0.2893, 0.1016, 0.7955], ["O", "1a", 0.4429, 0.4131, 0.3395], ["O", "1a", 0.5893, 0.534, 0.7872], ["O", "1a", 0.7903, 0.8087, 0.3119], ["O", "1a", 0.8978, 0.8008, 0.8086]], "relaxed_in": "r²SCAN", "starting_structure": "a calculated one from the Alexandria database"}, "ground_state": {"method": "r²SCAN", "program": "dft", "energy_above_hull_meV_per_atom": 46}, "notes_on_the_results": {"notes": ["By their coarse meshes of k-points, the list's energies can be several meV off.", "Spins are parallel out to 5.01 Å, and opposed in all of the Cu–Cu pairs at 5.21 Å and in all at 5.28 Å. The spins form alternating (011) layers, 4.2 Å apart.", "This is the lowest state found from ten collinear starts. The list's distances and energies, per Cu, are from rougher runs with fewer k-points, on the structure relaxed from parallel spins. With the full k-points, and relaxed only where that promised a gain, this state lies 0.9 meV per Cu below parallel spins. Relaxing this order promised next to no gain, so its structure is the one to which the parallel start relaxed. The list leaves out further states, from +0.7 up.", "Without a U, the gap in r²SCAN of a compound with moments on an open d shell can be several times too narrow."]}}